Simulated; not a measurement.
{"material": "Co(0001) on ZrC(110) (rock salt structure)", "family": "metal films on conducting carbides and nitrides", "design": {"metal": "Co(0001)", "substrate": "ZrC(110)"}, "interface": "Co(0001) on ZrC(110) (rock salt structure)", "metal_structure": "hcp", "model": "A clean film on a clean face, at 0 K. It is strained to a common cell with at least six of its atoms to a layer, and never to a smaller one or a multiple of that, even where the two lattices match, so it usually meets the face at many different sites. The work of adhesion is the work to part them, or twice the metal's surface energy if that is less. The contact angle follows from it by the Young–Dupré equation.", "method": "r²SCAN+rVV10 with PAW at 450 eV, in the DFT code. The learned potential PET-MAD searched for the face's reconstruction and the film's placing, and DFT relaxed the lowest that it found, with the ceramic's lower half held and the film's outer layers rigid. There is no dipole correction. The ceramic's surface energy is that of the lowest reconstruction that PET-MAD found in short searches of the face's smallest cell and of larger ones, by r²SCAN+rVV10, with its own PAW datasets and a smooth cutoff centred on 390 eV. It was relaxed on the slab's top, and the underside's share was taken off, so that the value is for a slab with it on both faces. A longer search might lower it. Each material's crystal, the ceramic's surface energy, the metal's and an insulator's band edges were calculated once beforehand, and aren't among this design's timed runs. The crystals and edges are from the DFT code, and a surface energy whose method isn't given above is from the DFT code.", "check_against_measurements": {"summary": "The work of adhesion was compared with published wetting, mostly read at second hand (Samsonov 1980, Xiao 1996, Nicholas 1998, Frage 2002, and others). Nearly all is of liquid drops, whose works were divided by 0.78, the median ratio of the liquids' measured tensions to the calculated surface energies. Only six pairs on these crystals were scored, too few for a verdict. Changes between Ag, Cu, Co and Ni on TiN were 0.89 J/m² off, against 1.68 for predicting none. The one change of substrate was 2.7 J/m² off, against a single doubtful angle for Co on ZrN, so the least change is supported only for a change of metal. On TiN and TiC, Ag, Cu, Co and Sn came out 0.5 to 1.2 J/m² too high. Pairs that reacted in the laboratory or were disputed were left out, though some are allowed here, such as Co on TiC. The angle was not scored, and the height is unchecked. Those six are all on the rock salt structure. Two that were found later, Cu on Mo₂C and Ag on Ti₂SnC, were missed by 0.1 and 0.2 J/m². The second was calculated to wet fully, so its value is just twice silver's surface energy. The other structures are unchecked, as are films of Sb, Bi and compounds.", "properties": {"work of adhesion": {"bar": "missed, with an error in a change of 1.30 J/m² where at most 0.45 was allowed, on 4 independent changes where 8 were needed", "least_change_taken_as_resolved": "1.5 J/m²"}}}, "warnings": ["The pair was screened for reactions by a potential with no spin, which can miss this metal's."], "caution": "Some of these results are doubtful; see the notes after them.", "work_of_adhesion_J_per_m2": null, "work_to_part_J_per_m2": null, "work_to_part_before_sides_relax_J_per_m2": null, "work_to_part_by_PET_MAD_J_per_m2": null, "given_back_as_sides_relax_J_per_m2": null, "contact_angle_degrees": null, "metal_surface_energy_J_per_m2": 2.55, "ceramic_surface_energy_mean_of_both_faces_J_per_m2": 3.29, "first_layer_above_highest_ceramic_atom_angstrom": 1.32, "first_layer_to_nearest_ceramic_atom": {"Co–Zr": {"least_angstrom": 2.52, "mean_angstrom": 2.73, "film_atoms": 18, "film_atoms_near_the_least": 13, "near_means_within_angstrom": 0.35}, "Co–C": {"least_angstrom": 1.86, "mean_angstrom": 2.35, "film_atoms": 18, "film_atoms_near_the_least": 11, "near_means_within_angstrom": 0.35}}, "in_the_top_angstrom_of_a_cell_of_the_bare_face": "1 C and 1 Zr, for the reconstruction under the film", "area_angstrom2": 93.8, "film_principal_strains": [0.0252, -0.0332], "angle_as_laid_between_film_shortest_in_plane_bond_and_face_shortest_repeat_degrees": 18.1, "k_mesh": [4, 2, 1], "structure_relaxed_by_PET_MAD": {"cell_angstrom": [[-6.651, 0.0, 0.0], [-3.326, -14.109, 0.0], [0.0, 0.0, 25.454]], "elements": ["Zr", "Zr", "Zr", "Zr", "Zr", "Zr", "C", "C", "C", "C", "C", "C", "Zr", "Zr", "Zr", "Zr", "Zr", "Zr", "C", "C", "C", "C", "C", "C", "Zr", "Zr", "Zr", "Zr", "Zr", "Zr", "C", "C", "C", "C", "C", "C", "Zr", "Zr", "Zr", "Zr", "Zr", "Zr", "C", "C", "C", "C", "C", "C", "Zr", "Zr", "Zr", "Zr", "Zr", "Zr", "C", "C", "C", "C", "C", "C", "Co", "Co", "Co", "Co", "Co", "Co", "Co", "Co", "Co", "Co", "Co", "Co", "Co", "Co", "Co", "Co", "Co", "Co", "Co", "Co", "Co", "Co", "Co", "Co", "Co", "Co", "Co", "Co", "Co", "Co", "Co", "Co", "Co", "Co", "Co", "Co", "Co", "Co", "Co", "Co", "Co", "Co", "Co", "Co", "Co", "Co", "Co", "Co", "Co", "Co", "Co", "Co", "Co", "Co", "Co", "Co", "Co", "Co", "Co", "Co", "Co", "Co", "Co", "Co", "Co", "Co", "Co", "Co", "Co", "Co", "Co", "Co"], "positions_angstrom": [[-4.986, -7.053, 5.546], [-4.986, -2.35, 5.546], [-8.311, -7.053, 5.546], [-1.66, -2.35, 5.546], [-4.986, -11.756, 5.546], [-8.311, -11.756, 5.546], [-4.989, -9.406, 5.5], [-4.989, -4.703, 5.5], [-8.315, -9.406, 5.5], [-1.664, -4.703, 5.5], [-1.664, -0.0, 5.5], [-4.989, -0.0, 5.5], [-6.65, -9.405, 7.051], [-6.65, -4.702, 7.051], [-3.324, -9.405, 7.051], [-3.324, -4.702, 7.051], [-6.65, -14.108, 7.051], [-9.976, -14.108, 7.051], [-6.65, -7.053, 7.003], [-6.65, -2.35, 7.003], [-3.324, -7.053, 7.003], [-3.324, -2.35, 7.003], [-6.65, -11.756, 7.003], [-3.324, -11.756, 7.003], [-4.988, -7.054, 8.739], [-4.988, -2.352, 8.739], [-1.663, -7.054, 8.739], [-1.663, -2.352, 8.739], [-4.988, -11.758, 8.739], [-8.314, -11.758, 8.739], [-4.988, -9.406, 8.739], [-4.988, -4.703, 8.739], [-8.314, -9.406, 8.739], [-1.663, -4.703, 8.739], [-1.663, 0.0, 8.739], [-4.988, 0.0, 8.739], [-6.638, -9.435, 10.372], [-6.626, -4.694, 10.406], [-3.366, -9.44, 10.397], [-3.326, -4.686, 10.37], [-6.677, -14.093, 10.272], [-10.002, -14.113, 10.27], [-6.658, -7.054, 10.427], [-6.65, -2.356, 10.41], [-3.328, -7.074, 10.414], [-3.32, -2.302, 10.428], [-6.651, -11.739, 10.323], [-3.332, -11.776, 10.392], [-4.985, -7.073, 11.945], [-4.98, -2.38, 11.972], [-8.331, -7.07, 11.951], [-1.639, -2.249, 11.971], [-5.014, -11.881, 11.946], [-8.282, -11.81, 11.89], [-5.081, -9.496, 12.21], [-4.869, -4.694, 12.17], [-8.312, -9.504, 12.503], [-1.587, -4.658, 12.48], [-3.882, -14.128, 12.659], [-6.842, -13.522, 12.712], [-6.199, -7.477, 14.191], [-3.689, -6.746, 14.176], [-7.988, -5.849, 14.076], [-6.603, -9.799, 13.287], [-4.295, -9.039, 13.848], [-8.509, -8.373, 14.088], [-7.142, -12.25, 14.111], [-4.827, -11.351, 14.298], [-9.101, -10.609, 13.985], [-7.749, -14.568, 13.94], [-5.382, -13.914, 13.838], [-9.732, -12.982, 13.954], [-8.327, -16.992, 14.345], [-6.091, -16.276, 14.222], [-10.096, -15.36, 14.006], [-8.939, -19.26, 13.851], [-6.63, -18.573, 13.238], [-10.756, -17.722, 13.959], [-7.172, -8.515, 16.042], [-4.742, -7.708, 16.023], [-8.973, -6.913, 16.038], [-7.711, -10.816, 15.976], [-5.343, -9.989, 16.009], [-9.582, -9.275, 16.017], [-8.272, -13.206, 15.994], [-5.839, -12.415, 16.07], [-10.05, -11.636, 16.031], [-8.828, -15.542, 16.054], [-6.422, -14.756, 16.0], [-10.666, -13.979, 16.023], [-9.443, -17.95, 16.051], [-6.949, -17.132, 16.132], [-11.19, -16.331, 15.986], [-6.612, -6.132, 16.012], [-7.546, -19.411, 15.927], [-11.812, -18.652, 16.006], [-6.164, -7.472, 17.951], [-3.762, -6.688, 17.951], [-8.012, -5.905, 17.951], [-6.718, -9.824, 17.951], [-4.317, -9.04, 17.951], [-8.566, -8.256, 17.951], [-7.273, -12.175, 17.951], [-4.871, -11.392, 17.951], [-9.12, -10.608, 17.951], [-7.827, -14.527, 17.951], [-5.425, -13.743, 17.951], [-9.674, -12.959, 17.951], [-8.381, -16.878, 17.951], [-5.979, -16.094, 17.951], [-10.229, -15.311, 17.951], [-8.935, -19.23, 17.951], [-6.534, -18.446, 17.951], [-10.783, -17.662, 17.951], [-7.15, -8.518, 19.954], [-4.748, -7.734, 19.954], [-8.997, -6.95, 19.954], [-7.704, -10.869, 19.954], [-5.302, -10.085, 19.954], [-9.551, -9.301, 19.954], [-8.258, -13.22, 19.954], [-5.856, -12.437, 19.954], [-10.106, -11.653, 19.954], [-8.812, -15.572, 19.954], [-6.41, -14.788, 19.954], [-10.66, -14.004, 19.954], [-9.367, -17.924, 19.954], [-6.965, -17.14, 19.954], [-11.214, -16.356, 19.954], [-6.595, -6.166, 19.954], [-7.519, -19.491, 19.954], [-11.768, -18.707, 19.954]]}, "structure_relaxed_by_DFT": {"cell_angstrom": [[-6.651, 0.0, 0.0], [-3.326, -14.109, 0.0], [0.0, 0.0, 25.454]], "elements": ["Zr", "Zr", "Zr", "Zr", "Zr", "Zr", "C", "C", "C", "C", "C", "C", "Zr", "Zr", "Zr", "Zr", "Zr", "Zr", "C", "C", "C", "C", "C", "C", "Zr", "Zr", "Zr", "Zr", "Zr", "Zr", "C", "C", "C", "C", "C", "C", "Zr", "Zr", "Zr", "Zr", "Zr", "Zr", "C", "C", "C", "C", "C", "C", "Zr", "Zr", "Zr", "Zr", "Zr", "Zr", "C", "C", "C", "C", "C", "C", "Co", "Co", "Co", "Co", "Co", "Co", "Co", "Co", "Co", "Co", "Co", "Co", "Co", "Co", "Co", "Co", "Co", "Co", "Co", "Co", "Co", "Co", "Co", "Co", "Co", "Co", "Co", "Co", "Co", "Co", "Co", "Co", "Co", "Co", "Co", "Co", "Co", "Co", "Co", "Co", "Co", "Co", "Co", "Co", "Co", "Co", "Co", "Co", "Co", "Co", "Co", "Co", "Co", "Co", "Co", "Co", "Co", "Co", "Co", "Co", "Co", "Co", "Co", "Co", "Co", "Co", "Co", "Co", "Co", "Co", "Co", "Co"], "positions_angstrom": [[-4.986, -7.053, 5.546], [-4.986, -2.35, 5.546], [-8.311, -7.053, 5.546], [-1.66, -2.35, 5.546], [-4.986, -11.756, 5.546], [-8.311, -11.756, 5.546], [-4.989, -9.406, 5.5], [-4.989, -4.703, 5.5], [-8.315, -9.406, 5.5], [-1.664, -4.703, 5.5], [-1.664, -0.0, 5.5], [-4.989, -0.0, 5.5], [-6.65, -9.405, 7.051], [-6.65, -4.702, 7.051], [-3.324, -9.405, 7.051], [-3.324, -4.702, 7.051], [-6.65, -14.108, 7.051], [-9.976, -14.108, 7.051], [-6.65, -7.053, 7.003], [-6.65, -2.35, 7.003], [-3.324, -7.053, 7.003], [-3.324, -2.35, 7.003], [-6.65, -11.756, 7.003], [-3.324, -11.756, 7.003], [-4.988, -7.054, 8.739], [-4.988, -2.352, 8.739], [-1.663, -7.054, 8.739], [-1.663, -2.352, 8.739], [-4.988, -11.758, 8.739], [-8.314, -11.758, 8.739], [-4.988, -9.406, 8.739], [-4.988, -4.703, 8.739], [-8.314, -9.406, 8.739], [-1.663, -4.703, 8.739], [-1.663, 0.0, 8.739], [-4.988, 0.0, 8.739], [-6.642, -9.421, 10.342], [-6.639, -4.71, 10.404], [-3.351, -9.425, 10.402], [-3.317, -4.709, 10.355], [-6.676, -14.09, 10.293], [-10.01, -14.11, 10.3], [-6.655, -7.057, 10.416], [-6.641, -2.363, 10.412], [-3.323, -7.069, 10.414], [-3.331, -2.305, 10.433], [-6.648, -11.743, 10.308], [-3.339, -11.772, 10.386], [-4.986, -7.069, 11.914], [-4.98, -2.468, 11.967], [-8.315, -7.073, 11.925], [-1.634, -2.288, 11.931], [-5.021, -11.815, 11.937], [-8.289, -11.766, 11.887], [-5.096, -9.465, 12.081], [-4.89, -4.719, 12.061], [-8.331, -9.476, 12.329], [-1.654, -4.663, 12.3], [-4.131, -14.15, 12.519], [-6.921, -13.4, 12.709], [-6.225, -7.497, 14.296], [-3.72, -6.782, 14.275], [-8.048, -5.879, 14.176], [-6.658, -9.746, 13.312], [-4.331, -9.149, 13.802], [-8.526, -8.364, 14.167], [-7.179, -12.2, 14.233], [-4.895, -11.409, 14.443], [-9.132, -10.6, 14.079], [-7.888, -14.538, 13.939], [-5.518, -13.984, 13.782], [-9.804, -12.998, 13.948], [-8.39, -16.988, 14.447], [-6.148, -16.276, 14.318], [-10.194, -15.362, 14.082], [-8.98, -19.223, 13.83], [-6.63, -18.635, 13.309], [-10.833, -17.728, 14.039], [-7.275, -8.352, 16.196], [-4.839, -7.536, 16.186], [-9.061, -6.77, 16.18], [-7.768, -10.655, 16.028], [-5.438, -9.844, 16.051], [-9.716, -9.116, 16.088], [-8.407, -13.065, 16.044], [-5.981, -12.295, 16.251], [-10.126, -11.471, 16.203], [-8.926, -15.375, 16.125], [-6.531, -14.605, 16.063], [-10.819, -13.808, 16.008], [-9.572, -17.8, 16.196], [-7.074, -16.956, 16.313], [-11.281, -16.163, 16.114], [-6.688, -5.971, 16.104], [-7.644, -19.259, 15.938], [-11.983, -18.507, 16.004], [-6.218, -7.421, 18.179], [-3.816, -6.638, 18.179], [-8.066, -5.854, 18.179], [-6.772, -9.773, 18.179], [-4.37, -8.989, 18.179], [-8.62, -8.205, 18.179], [-7.326, -12.124, 18.179], [-4.925, -11.341, 18.179], [-9.174, -10.557, 18.179], [-7.881, -14.476, 18.179], [-5.479, -13.692, 18.179], [-9.728, -12.908, 18.179], [-8.435, -16.827, 18.179], [-6.033, -16.044, 18.179], [-10.282, -15.26, 18.179], [-8.989, -19.179, 18.179], [-6.588, -18.395, 18.179], [-10.837, -17.611, 18.179], [-7.203, -8.467, 20.183], [-4.802, -7.683, 20.183], [-9.051, -6.899, 20.183], [-7.758, -10.818, 20.183], [-5.356, -10.034, 20.183], [-9.605, -9.25, 20.183], [-8.312, -13.17, 20.183], [-5.91, -12.386, 20.183], [-10.159, -11.602, 20.183], [-8.866, -15.521, 20.183], [-6.464, -14.737, 20.183], [-10.714, -13.953, 20.183], [-9.42, -17.873, 20.183], [-7.019, -17.089, 20.183], [-11.268, -16.305, 20.183], [-6.649, -6.115, 20.183], [-7.573, -19.44, 20.183], [-11.822, -18.656, 20.183]]}, "notes_on_the_results": {"warnings": ["The film wasn't laid on the reconstruction whose surface energy is given, but on a costlier one. On the lower one its height, its structure and any barrier could differ a good deal."], "why_null": "Values of work_of_adhesion_J_per_m2, work_to_part_J_per_m2, work_to_part_before_sides_relax_J_per_m2, work_to_part_by_PET_MAD_J_per_m2, given_back_as_sides_relax_J_per_m2 and contact_angle_degrees that aren't known to be sound are left out."}, "run_times": ["search of a film's placings with PET-MAD (132 atoms): 181 s on 16 vCPUs (AMD EPYC).", "r²SCAN+rVV10 relaxation of a slab (132 atoms): 856 s on 60 vCPUs (Intel Xeon).", "r²SCAN+rVV10 relaxation of a slab, 5 runs (60 to 72 atoms): 32 to 3,501 s each on 16 vCPUs (AMD EPYC, Intel Xeon)."]}